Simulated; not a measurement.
{"formula": "TbPtSb", "space_group": "F-43m", "property": "piezoelectric response", "method": {"name": "r²SCAN, from the Berry phases and stresses of strained cells, the Born charges and the vibrations at Γ, at 0 K", "program": "our DFT code", "known_error": "In our tests of r²SCAN on three crystals like wurtzite, d₃₃ was 2 to 20% from the measured one, and a soft crystal's coefficients, or those whose electrons' and atoms' parts largely cancel, can be much further off; none of those tests used our PAW files with 4f in the core."}, "notes": ["The coefficients are the independent ones of one domain, in Voigt's notation, with x along a and y in the plane of a and b. e is for a held strain, and d for a free crystal. Both change sign in the inverted crystal.", "The remaining notes are on the crystal's structure and ground state.", "Tb is calculated as trivalent, with its 4f electrons held in the core, so their moment and levels are left out. Its PAW file is pslibrary's, regenerated with an added f projector that was set by agreement with VASP.", "The ground state's band edges weren't searched for again with spin–orbit coupling, so its gap with that may be too wide. The ground state's two gaps alone don't show whether spin–orbit coupling has inverted the bands.", "With spin–orbit coupling a gap in r²SCAN is usually too narrow, unless the bands are inverted, so it needn't be nearer the real one than the gap without.", "The ground state's values with spin–orbit coupling are our DFT code's without it, plus the changes that VASP finds in r²SCAN, since our DFT code can't add it with our PAW files that hold 4f electrons in the core."], "caution": "Some of these results are doubtful; see the notes after them.", "structure": {"cell": {"a": 6.59}, "sites": [["Tb", "4a", 0, 0, 0], ["Pt", "4c", 0.25, 0.25, 0.25], ["Sb", "4b", 0.5, 0.5, 0.5]], "relaxed_in": "r²SCAN", "starting_structure": "a calculated one from the Materials Project"}, "values": {"largest_longitudinal_e_C_per_m2": 0.38, "largest_longitudinal_d_pC_per_N": 3.6, "largest_shear_d_pC_per_N": 6.3, "size_of_hydrostatic_d_pC_per_N": 0.0, "largest_longitudinal_g_mV_m_per_N": 21.0, "largest_thickness_coupling_k2_percent": 0.5, "largest_shear_thickness_coupling_k2_percent": 1.2, "largest_clamped_film_e31f_C_per_m2": 0.38, "largest_harvesting_figure_GPa": 0.85, "e_C_per_m2": {"e14": 0.33}, "d_pC_per_N": {"d14": 6.3}, "elastic_constants_GPa": {"C11": 180, "C12": 73.5, "C44": 52.5}}, "ground_state": {"method": "r²SCAN", "program": "our DFT code", "energy_above_hull_meV_per_atom": 0, "magnetic_order_without_4f_moments": "none"}, "repeats": [{"of": "piezoelectricity", "report": ["Piezoelectricity: no result. In r²SCAN the least direct gap is only 0.47 eV, and under 1 eV VASP's response needs more k-points than we give it time for."]}], "notes_on_the_results": {"notes": ["The longitudinal e is largest in size along [111], at +0.38 C/m². Of that, −0.01 comes from the electrons with the atoms held, and +0.39 from the atoms' shifts, to which the vibration at 153 cm⁻¹ (59% Tb and 36% Sb, by kinetic energy) gives +0.26.", "A plate's most nearly longitudinal thickness vibration has a coupling k² of up to 0.5%, with the plate's normal along [111]. Along it, the static permittivity with the cell held is 19.3, and the stiffness against stretching is 179 GPa. A shear thickness vibration's k² is up to 1.2%, with the normal along [110]. Its motion is along (x, y, z) = (0.00, 0.00, 1.00), with an e of 0.33 C/m² in size and a stiffness at zero field of 52.5 GPa. The static permittivity along that normal is 19.3.", "In a film that its substrate holds in the plane, the transverse coefficient e₃₁,f, which is the charge on its faces for a stretch in the plane, is up to 0.38 C/m² in size, with the film's normal along (x, y, z) = (0.44, 0.44, 0.78). With that normal, e₃₁,f is −0.38 C/m² for a stretch along (x, y, z) = (0.71, −0.71, 0.00), against −0.17 for one across that. Of the −0.38, +0.01 comes from the electrons with the atoms held, and −0.39 from the atoms' shifts, to which the vibration at 153 cm⁻¹ (59% Tb and 36% Sb, by kinetic energy) gives −0.27. The harvesting figure e₃₁,f²/ε is up to 0.85 GPa, with the normal along (x, y, z) = (0.44, 0.44, 0.78), where the film's relative permittivity is 19.4.", "In size, the largest longitudinal d is 3.6 pC/N, along [111]. The largest voltage coefficient g of a plate with electrodes on its faces, which is d over the free crystal's permittivity, both along its normal, is 21.0 mV m/N, along [111]. The largest shear coefficient of any cut is 6.3 pC/N in size, with the field along [001], and the shear in the plane normal to the field. The crystal isn't polar, so an equal pressure on all sides gives no polarisation.", "A run warned that its k-mesh is coarse for the Berry phase, since the states at two neighbouring points overlap by only 0.73. So e and the figures that follow from it may be off, by an amount that we haven't tested.", "Spin–orbit coupling more than halves the gap in r²SCAN, so these values, which leave it out, may be far off.", "The remaining notes are on the crystal's structure and ground state.", "Without spin–orbit coupling, a narrow gap in r²SCAN of a compound of Sb, Te, Hg or Tl can be too wide as well as too narrow."]}, "run_times": {"this_property": ["Our DFT code, r²SCAN DFPT Γ-point phonons, permittivity and Born charges with their ground state (3 atoms, 8×8×8 k-mesh, 10×10×10 non-uniform k-mesh for the field's response in a reduced basis): 2.0 min on 4 vCPUs (AMD EPYC).", "Our DFT code, r²SCAN single point with Berry-phase polarisation, 3 runs (3 atoms, 10×10×10 k-mesh): 9 to 21 s each on 4 vCPUs (AMD EPYC), summing to 47 s.", "Together these used 11 vCPU-minutes."]}}